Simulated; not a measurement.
{"formula": "Li3Cu3MnO8", "space_group": "R-3m", "property": "effective masses", "method": {"name": "r²SCAN without spin–orbit coupling or phonons, as the bare bands' conductivity masses, averaged over each edge's carriers at 300 K", "program": "The DFT code and BoltzTraP2 26.3.1", "known_error": "We have no test on magnets or on bands as narrow as its holes', whose masses depend strongly on the functional, and whose real carriers often hop as small polarons."}, "notes": ["A carrier's mass is the harmonic mean over directions.", "The distance to the next band is the least at one k-point, among the states within 0.1 eV of the edge.", "The moments are held in their order, which a real crystal may have lost at 300 K. Another order, even of nearly the same energy, can halve or double a heavy mass.", "Values are capped at 50 mₑ. A heavier mass is only rough, and the interpolation's noise can make it far too light.", "The remaining notes are on the crystal's structure and ground state.", "r²SCAN can choose the wrong magnetic order, or give one to a crystal that really has none."], "caution": "Some of these results are doubtful; see the notes after them.", "values": {"electron_mass_mₑ": 1.4, "electron_masses_by_direction_mₑ": {"in the ab plane": 0.97, "along c": 31}, "electron_density_of_states_mass_mₑ": 4.0, "effective_density_of_conduction_states_at_300_K_per_cm3": 2e+20, "distance_to_the_next_conduction_band_of_its_spin_eV": 0.12, "hole_mass_mₑ": 3.4, "hole_masses_by_direction_mₑ": {"in the ab plane": 2.3, "along c": "over 50"}, "hole_density_of_states_mass_mₑ": 7.7, "effective_density_of_valence_states_at_300_K_per_cm3": 5.4e+20, "distance_to_the_next_valence_band_of_its_spin_eV": 0.01}, "structure": {"cell": {"a": 5.76, "c": 14.331}, "sites": [["Li", "9d", 0.5, 0, 0.5], ["Cu", "9e", 0.5, 0, 0], ["Mn", "3a", 0, 0, 0], ["O", "6c", 0, 0, 0.2584], ["O", "18h", 0.1577, 0.8423, 0.0723]], "relaxed_in": "r²SCAN", "starting_structure": "a calculated one from the Alexandria database"}, "ground_state": {"method": "r²SCAN", "program": "dft", "energy_above_hull_meV_per_atom": 39, "magnetic_order": "antiferromagnetic"}, "notes_on_the_results": {"notes": ["Holes: 2.26 mₑ in the ab plane and 610 along c, with a harmonic mean of 3.38. Their density-of-states mass, with all bands and valleys, is 7.74 mₑ. At the edge's own wavevector, the next band of its spin lies 0.04 eV lower. Among the states within 0.1 eV of the edge, that vertical distance falls to about 0.01 eV.", "The gap of these bands, 0.96 eV, is well under HSE06's, 2.31, but HSE06 can overstate the gaps of such compounds, so either may be the nearer.", "The magnetic cell is twice as large as the crystal's primitive cell. That folds the bands, so the next band can be the same one, brought from another wavevector.", "The remaining notes are on the crystal's structure and ground state.", "Without a U, the gap in r²SCAN of a compound with moments on an open d shell can be several times too narrow."]}, "run_times": {"this_property": ["r²SCAN single point with band energies, 5 runs (30 atoms, 200 k-points, spin-polarised): from 26 s (bands at 28 k-points) to 96 s (bands at 320 k-points) on 16 vCPUs, summing to 5.4 min.", "BoltzTraP2, band interpolation and Boltzmann transport (30 atoms, 24 bands, 402 irreducible k-points): 8 s on 4 vCPUs (AMD EPYC).", "Together these used 87 vCPU-minutes."]}}